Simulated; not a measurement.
{"formula": "In2SbAs", "space_group": "R3m", "property": "surface energy and work function", "of": {"face": "(0 0 0 1)", "terminations": ["Sb, with In at 1.03 Å beneath it as cut", "In, with As at 0.80 Å beneath it as cut"]}, "method": {"name": "r²SCAN+rVV10 on a slab", "program": "dft", "known_error": "In our r²SCAN tests, work functions were 0.2 eV too low on average and up to 0.7 (37 faces of 16 crystals), and five elements' mean surface energies within 21% of measurement; compounds' are untested."}, "notes": ["The surface stress is rough: in our test on one face of a metal, it went from 0.8 to 1.9 N/m with the mesh and the thickness.", "The cut breaks 5.8 In–Sb (2.82 Å) bonds per nm², for the two new faces together.", "The slab's two sides differ, so its energy and stress are their means, and any pair of numbers is in the order of the terminations.", "The slab is bare and stoichiometric. A learned potential (PET-OMat) chose its cut and starting positions, from which r²SCAN+rVV10 relaxed it, with its middle held. A reconstruction may have been missed, and no other thickness was tried.", "The values leave out spin–orbit coupling."], "caution": "The crystal's structure or ground state is in some doubt; see the notes after the results.", "structure": {"cell": {"a": 4.457, "c": 21.871}, "sites": [["In", "3a", 0, 0, 0], ["In", "3a", 0, 0, 0.4904], ["Sb", "3a", 0, 0, 0.6194], ["As", "3a", 0, 0, 0.1205]], "relaxed_in": "r²SCAN+rVV10", "starting_structure": "a calculated one from the Materials Project", "slab": {"atoms": 8, "thickness_A": 14.6, "surface_cell": {"a": 4.46, "b": 4.46, "gamma": 120.0}}}, "values": {"mean_surface_energy_J_per_m2": 0.97, "work_function_eV": [5.76, 3.3], "mean_tensile_surface_stress_averaged_over_directions_N_per_m": 0.6, "outer_atoms_move_out_from_slab_middle_A": [{"Sb": 0.24}, {"In": -0.1}]}, "ground_state": {"method": "r²SCAN+rVV10", "program": "dft", "energy_above_hull_meV_per_atom": 27, "magnetic_order": "none"}, "notes_on_the_results": {"notes": ["The remaining notes are on the crystal's structure and ground state.", "Another structure of this formula, one from Alexandria in space group I-42d, lies 18 meV per atom below the crystal.", "The ground state's bands, in r²SCAN+rVV10, touch or overlap only slightly, and that functional can close a real gap."]}, "run_times": {"this_property": ["The learned potential PET-OMat, first guess at the structure, which DFT may not use (4 atoms): 13 s on 4 vCPUs (AMD EPYC).", "The learned potential PET-OMat, screening and relaxations of candidate slabs, 3 runs (at most 112 atoms): from 23 s (1 face) to 2.3 min (12 faces) on 16 vCPUs, summing to 3.3 min.", "r²SCAN+rVV10 relaxation in a fixed cell (28 atoms, 25 k-points, cell with vacuum, 4 steps): 5 s on one H100 GPU.", "r²SCAN+rVV10 relaxation in a fixed cell, 2 runs (cell with vacuum): 14 s (8 atoms, 81 k-points, 4 steps) and 1.8 min (32 atoms, 25 k-points, 6 steps) on 16 vCPUs.", "r²SCAN+rVV10 single point (28 atoms, 49 k-points, cell with vacuum): 64 s on 16 vCPUs (AMD EPYC).", "r²SCAN+rVV10 single point, 3 runs: from 16 s (8 atoms, 169 k-points, cell with vacuum) to 68 s (4 atoms, 1,470 k-points) on 4 vCPUs (Intel Xeon), summing to 2.0 min.", "r²SCAN+rVV10 single point, 2 runs: 4 s (8 atoms, 882 k-points) and 6 s (32 atoms, 49 k-points, cell with vacuum) on one H100 GPU.", "r²SCAN+rVV10 single point with band energies, 2 runs (49 k-points, bands at 20 k-points, cell with vacuum): 68 s (28 atoms) and 4.0 min (32 atoms) on 16 vCPUs.", "Together these used 3.2 vCPU-hours and 15 s of an H100.", "These runs were for 3 cuts of its faces together."]}}